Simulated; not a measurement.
{"formula": "Sc2CrF8", "space_group": "C2/m", "property": "refractive index and optical absorption", "method": {"name": "r²SCAN+U by independent particles, moved to HSE06's gap, without excitons, local fields, phonons or spin–orbit coupling", "program": "dft", "known_error": "We have no test on magnets, and in our tests on 54 other crystals with direct gaps over 1.2 eV, it missed the refractive index measured below the gap by 3% on average."}, "notes": ["In a magnet one shift for all transitions is crude, and those within an ion's own shell, which colour many such crystals, are missing.", "The onsets share the error of HSE06's gap. In our tests on 44 magnetic insulators of 3d metals, HSE06 missed the measured gap, mostly an edge of absorption, by 0.7 eV on average, and was usually too wide.", "The remaining notes are on the crystal's structure and ground state.", "In our tests on five chlorides and bromides, the gap in r²SCAN with a U was up to 1.5 eV too narrow. We have tested no fluoride, whose gap may be several eV too narrow.", "r²SCAN+U can choose the wrong magnetic order, or give one to a crystal that really has none."], "caution": "The crystal's structure or ground state is in some doubt; see the notes after the results.", "values": {"refractive_index_at_long_wavelengths": 1.54, "electronic_permittivity": 2.36, "refractive_index_at_589_nm": 1.55, "refractive_index_at_589_nm_by_polarisation": {"at 26° from c": 1.53, "along b": 1.54, "at 13° from a": 1.58}, "birefringence_at_long_wavelengths": 0.044, "birefringence_at_589_nm": 0.043, "abbe_number": 53, "onset_of_direct_absorption_at_1_per_μm_eV": 4.21, "onset_above_band_gap_eV": 0.45, "onset_of_direct_absorption_at_10_per_μm_eV": 5.47, "direct_absorption_at_589_nm_per_μm": 0, "efficiency_of_an_ideal_solar_cell_0.5_μm_thick_by_direct_absorption_percent": 0.0}, "structure": {"cell": {"a": 8.572, "b": 6.481, "c": 5.165, "beta": 102.71}, "sites": [["Sc", "4i", 0.3191, 0, 0.5637], ["Cr", "2a", 0, 0, 0], ["F", "4i", 0.1684, 0, 0.8057], ["F", "4i", 0.4399, 0, 0.2612], ["F", "8j", 0.1478, 0.1926, 0.3108]], "relaxed_in": "r²SCAN+U (U = 1 eV on Cr)", "starting_structure": "a calculated one from the Alexandria database"}, "ground_state": {"method": "r²SCAN+U", "program": "dft", "energy_above_hull_meV_per_atom": 37, "magnetic_order": "ferromagnetic", "kind_of_order_is_decided_in_this_method": false}, "notes_on_the_results": {"notes": ["Every transition is moved up by 1.88 eV, which makes the least direct gap 3.98 eV, as in HSE06. The band gap in HSE06 is 3.76 eV, and without phonons nothing is absorbed between the two.", "The transition across r²SCAN+U's least direct gap, at Γ, is forbidden or nearly so: its Kane energy 2|p|²/m is under 0.01 eV. No transition at that point up to 3.0 eV higher has a mean Kane energy of 1 eV.", "Some polarisation reaches 1 per μm at 4.03 eV, and at 5.74 eV all of them do, a spread of 1.71 eV. The first polarisation lies along b and the last at 34° from c, 90° apart. In between, the strongest absorption falls back to 0.10 per μm, at 4.94 eV.", "Up to 11 eV, the mean ε₂, smoothed by 0.1 eV, has peaks of 0.21 at 4.6 eV, 0.48 at 5.5 eV, 0.88 at 5.9 eV and 2.5 at 10.3 eV.", "The remaining notes are on the crystal's structure and ground state.", "The lowest calculated mixture of competing phases rests on the fitted energy of Cr, with which that metal's compounds are usually off by 0.1 eV for each of its atoms, and seldom by over 0.3. Alloys and other metal-rich compounds of Cr are left out in r²SCAN+U, and one of them might lower the mixture.", "The magnetic order is undecided, since the lowest states are too close to rank with confidence.", "The gap depends on the order: in r²SCAN+U and on the same k-points, another state, with opposed spins and no net moment, has a gap that is 0.26 eV wider."]}, "run_times": {"this_property": ["HSE06 single point with band energies (11 atoms, 50 k-points, bands at 7 k-points, spin-polarised): 24 s on 16 vCPUs (AMD EPYC).", "r²SCAN+U single point with independent-particle optics (11 atoms, 320 k-points, 95 bands, k·p interpolation between the k-points, spin-polarised): 37 s on 16 vCPUs (AMD EPYC).", "r²SCAN+U single point with independent-particle optics (11 atoms, 320 k-points, 1 k-point for the optics, 31 empty bands, spin-polarised): 29 s on 16 vCPUs (AMD EPYC).", "Together these used 24 vCPU-minutes."]}}